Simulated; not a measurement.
{"formula": "Fe4ZnN", "space_group": "C2/c", "property": "electric field gradients and quadrupole couplings", "method": {"name": "r²SCAN", "program": "dft", "known_error": "In our tests on 74 crystals, none a known magnet or with a U, 83 quadrupole couplings lay typically 10% from the measured ones, but small ones can be far off, and in four salts with nearly degenerate d orbitals Fe's Mössbauer splittings were mostly 1.6 to 3 times too large."}, "notes": ["The gradients are for atoms at rest. Vzz is the tensor's principal value of largest size. A coupling is the size of eQVzz/h, for the isotope's tabulated quadrupole moment Q (Stone, IAEA, INDC(NDS)-0833, 2021). A site's number counts its element's sites in the structure's order.", "The gradients are those of the magnetic state, whose order, uneven filling of the orbitals or slight distortion can give a site a gradient or an asymmetry that the structure's symmetry forbids. Where it makes a site's atoms differ, the largest is given. An NQR line leaves out the hyperfine field of that order, which would split it.", "The remaining notes are on the crystal's structure and ground state.", "r²SCAN can give a metal moments that are too large, or that the real one lacks, and can choose the wrong order."], "caution": "Some of these results are doubtful; see the notes after them.", "values": {"sites": {"Fe1": {"Vzz_1e21_V_per_m2": -4.14, "asymmetry": 0.85}, "Fe2": {"Vzz_1e21_V_per_m2": -1.97, "asymmetry": 0.95}, "Zn": {"Vzz_1e21_V_per_m2": 1.69, "asymmetry": 0.51, "isotope": "67Zn", "quadrupole_coupling_size_MHz": 5.0, "highest_NQR_line_MHz": 1.43}, "N": {"Vzz_1e21_V_per_m2": -1.33, "asymmetry": 0.49, "Vzz_axis": "at 45° to its shortest bond (to Fe)", "isotope": "14N", "quadrupole_coupling_size_MHz": 0.659, "highest_NQR_line_MHz": 0.575}}}, "structure": {"cell": {"a": 11.594, "b": 4.741, "c": 5.13, "beta": 108.27}, "sites": [["Fe", "8f", 0.0919, 0.0864, 0.9574], ["Fe", "8f", 0.2032, 0.4061, 0.6376], ["Zn", "4e", 0, 0.4093, 0.25], ["N", "4c", 0.25, 0.25, 0]], "relaxed_in": "r²SCAN", "starting_structure": "a calculated one from the Alexandria database"}, "ground_state": {"method": "r²SCAN", "program": "dft", "energy_above_hull_meV_per_atom": 80, "magnetic_order": "ferromagnetic"}, "notes_on_the_results": {"notes": ["By Löwdin's projections, N's p orbital along the axis of Vzz holds 1.51 electrons, and the two across it 1.46 each on average. These counts move charge from anions to cations, so they compare only between sites with like neighbours, and to about 0.03 electron. In our tests an imbalance of under 0.2 electron followed the gradient poorly.", "At Fe1, Fe2 and Zn, a coarser mesh of k-points may change the gradient by up to a quarter, or by 0.04 × 10²¹ V/m² where it is small.", "Where the asymmetry is near 1, Vzz's sign and axis say little."]}, "run_times": {"this_property": ["r²SCAN single point with electric field gradients, 2 runs (12 atoms, spin-polarised): 69 s (768 k-points) and 2.6 min (1,620 k-points) on 16 vCPUs (AMD EPYC).", "r²SCAN single point (12 atoms, 768 k-points, spin-polarised): 93 s on 16 vCPUs (AMD EPYC).", "Together these used 85 vCPU-minutes."]}}